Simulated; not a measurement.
{"material": "monolayer SnS₂ on Pt(111)", "family": "contacts to monolayer semiconductors", "design": {"channel": "SnS2", "contact": "Pt", "face": null}, "system": "monolayer SnS₂ on Pt(111)", "channel": "SnS₂", "contact": "Pt", "contact_structure": "fcc", "contact_face": "(111)", "method": "One unstrained sheet on a slab of the contact, relaxed in r²SCAN+rVV10 by our DFT code, with 0.1 eV of Gaussian smearing, from a structure that the learned potential PET-MAD had chosen and relaxed. The free sheet's HSE06 band edges, with spin–orbit shifts from r²SCAN in VASP, are placed by the electrostatic potential at the sheet's innermost atoms. The values are the cells' weighted mean.", "check_against_measurements": {"summary": "Against published spectra of 18 monolayers on clean conductors (such as those of Bruix et al.), hole barriers were 0.20 eV off (root mean square, and 0.64 at worst), and the change from one channel to another 0.13 eV off, while three monolayer transistors' electron barriers (Xing et al. and Liu et al.) were 0.16 to 0.63 eV under the calculated ones. The change from one contact to another is much less sure: in those spectra it was 0.23 eV off, no better than predicting no change (0.20), and in devices, mostly of thicker flakes that were calculated as one sheet, it was 0.34 eV off against 0.42, a gain that rests on one laboratory's series, with only 5 of 14 large calculated changes measured at half their size or more. One more measured contact gave no result, as its relaxation didn't settle. A later comparison, with one spectrum each of MoSSe, WSSe, PtTe₂, phosphorene, arsenene and PbI₂ (such as that of Sakano et al.), was worse: their hole barriers were 0.38 eV off (0.73 for phosphorene), and a change of channel 0.41 eV, against 0.73 for predicting none. Beyond those, only the dichalcogenides of Mo and W, PtSe₂, InSe and GaSe were compared. The other properties, the metallic compounds and most of the other contacts weren't.", "properties": {"electron barrier": {"bar": "missed, with an error of 0.23 eV in a change of contact in spectra, against 0.20 for predicting no change, though it met the bar in devices and, over all the spectra, for a change of channel", "least_change_taken_as_resolved": "0.45 eV"}, "hole barrier": {"bar": "missed, with an error of 0.23 eV in a change of contact in spectra, against 0.20 for predicting no change, though it met the bar in devices and, over all the spectra, for a change of channel", "least_change_taken_as_resolved": "0.45 eV"}}, "failed": {"a barrier's change between two contacts, against spectra": "an error in a change of 0.23 eV, against a bar of 0.40 and 0.20 for predicting no change, though it beat that against devices"}}, "limits": "This is an ideal, clean and static contact to an undoped sheet, unlike a metal that is evaporated straight onto one. The free sheet's edges are moved rigidly, which leaves out the contact's screening of the gap and the mixing of their states. Barriers read from transistors can be far lower. Only pure Fe, Co and Ni have spin, and no charge density wave is looked for, though a contact's free top layer can relax into one. The sheet can shift one thin slab's work function by up to about 0.3 eV.", "caution": "Some of these results are doubtful; see the notes after them.", "definitions": "The electron barrier is the sheet's conduction edge less the Fermi level, and the hole barrier the Fermi level less its valence edge. The spacing is between the two facing planes of atoms. The work of separation parts the two without letting either relax.", "free_sheet": {"structure": "1T", "lattice_A": [3.655, 3.655], "ionisation_energy_eV": 7.399, "electron_affinity_eV": 4.935}, "values": {"electron_barrier_eV": 0.306, "hole_barrier_eV": 2.158, "work_function_of_slab_underside_eV": 5.861, "vacuum_level_change_on_adding_sheet_eV": -0.665, "rigid_work_of_separation_J_per_m2": 1.617, "spacing_between_outer_planes_A": 2.059}, "cells": [{"contact_thickness": "4 planes", "contact_strains": [-0.0044, -0.0044], "area_A2": 46.28, "weight": 0.5, "values": {"electron_barrier_eV": 0.293, "hole_barrier_eV": 2.17, "work_function_of_slab_underside_eV": 5.874, "vacuum_level_change_on_adding_sheet_eV": -0.689, "rigid_work_of_separation_J_per_m2": 1.548, "spacing_between_outer_planes_A": 2.062}, "largest_force_eV_per_A": 0.009, "structure_from_learned_potential": {"cell_A": [[7.31, 0.0, 0.0], [-3.655, 6.331, 0.0], [0.0, 0.0, 26.188]], "symbols": ["Sn", "S", "S", "Sn", "S", "S", "Sn", "S", "S", "Sn", "S", "S", "Pt", "Pt", "Pt", "Pt", "Pt", "Pt", "Pt", "Pt", "Pt", "Pt", "Pt", "Pt", "Pt", "Pt", "Pt", "Pt", "Pt", "Pt", "Pt", "Pt", "Pt", "Pt", "Pt", "Pt", "Pt", "Pt", "Pt", "Pt"], "positions_A": [[4.71, 1.238, 17.686], [4.701, 3.322, 19.188], [6.505, 2.27, 15.96], [2.895, 4.353, 17.688], [2.89, 6.468, 19.114], [4.706, 5.411, 15.958], [8.355, 1.209, 17.634], [8.329, 3.315, 19.114], [10.198, 2.283, 15.96], [6.5, 4.368, 17.683], [6.536, 6.511, 19.113], [8.358, 5.43, 16.201], [0.012, -0.029, 13.959], [2.636, 0.934, 13.962], [0.491, 2.722, 13.962], [-1.577, 4.57, 13.941], [5.269, 1.798, 13.942], [3.101, 3.588, 13.941], [1.045, 5.428, 13.951], [2.611, 5.125, 11.624], [-2.089, 6.03, 11.624], [-0.522, 1.507, 11.624], [4.7, 3.316, 11.624], [4.177, 0.603, 11.624], [2.089, 2.412, 11.624], [0.0, 4.221, 11.624], [1.566, 3.919, 9.326], [4.177, 4.824, 9.326], [5.744, 0.302, 9.326], [3.655, 2.11, 9.326], [-0.522, 5.728, 9.326], [1.044, 1.206, 9.326], [-1.044, 3.015, 9.326], [0.522, 2.713, 7.0], [3.133, 3.618, 7.0], [1.044, 5.427, 7.0], [2.611, 0.904, 7.0], [-1.566, 4.522, 7.0], [0.0, 0.0, 7.0], [5.222, 1.809, 7.0]]}, "structure_after_dft": {"cell_A": [[7.31, 0.0, 0.0], [-3.655, 6.331, 0.0], [0.0, 0.0, 26.188]], "symbols": ["Sn", "S", "S", "Sn", "S", "S", "Sn", "S", "S", "Sn", "S", "S", "Pt", "Pt", "Pt", "Pt", "Pt", "Pt", "Pt", "Pt", "Pt", "Pt", "Pt", "Pt", "Pt", "Pt", "Pt", "Pt", "Pt", "Pt", "Pt", "Pt", "Pt", "Pt", "Pt", "Pt", "Pt", "Pt", "Pt", "Pt"], "positions_A": [[4.704, 1.236, 17.649], [4.7, 3.318, 19.16], [6.501, 2.256, 15.949], [2.895, 4.354, 17.649], [2.891, 6.468, 19.074], [4.718, 5.409, 15.949], [8.355, 1.207, 17.597], [8.333, 3.308, 19.074], [10.19, 2.288, 15.949], [6.5, 4.363, 17.649], [6.53, 6.507, 19.074], [8.355, 5.428, 16.149], [0.009, -0.026, 13.948], [2.63, 0.926, 13.948], [0.495, 2.719, 13.947], [-1.584, 4.564, 13.936], [5.266, 1.804, 13.936], [3.106, 3.582, 13.936], [1.044, 5.427, 13.909], [2.611, 5.125, 11.615], [-2.089, 6.03, 11.615], [-0.522, 1.507, 11.615], [4.7, 3.316, 11.615], [4.177, 0.603, 11.615], [2.089, 2.412, 11.615], [0.0, 4.221, 11.615], [1.566, 3.919, 9.341], [4.177, 4.824, 9.341], [5.744, 0.302, 9.341], [3.655, 2.11, 9.341], [-0.522, 5.728, 9.341], [1.044, 1.206, 9.341], [-1.044, 3.015, 9.341], [0.522, 2.713, 7.039], [3.133, 3.618, 7.039], [1.044, 5.427, 7.039], [2.611, 0.904, 7.039], [-1.566, 4.522, 7.039], [0.0, 0.0, 7.039], [5.222, 1.809, 7.039]]}}, {"contact_thickness": "5 planes", "contact_strains": [-0.0044, -0.0044], "area_A2": 46.28, "weight": 0.5, "values": {"electron_barrier_eV": 0.318, "hole_barrier_eV": 2.145, "work_function_of_slab_underside_eV": 5.848, "vacuum_level_change_on_adding_sheet_eV": -0.642, "rigid_work_of_separation_J_per_m2": 1.685, "spacing_between_outer_planes_A": 2.055}, "largest_force_eV_per_A": 0.011, "structure_from_learned_potential": {"cell_A": [[7.31, 0.0, 0.0], [-3.655, 6.331, 0.0], [0.0, 0.0, 28.494]], "symbols": ["Sn", "S", "S", "Sn", "S", "S", "Sn", "S", "S", "Sn", "S", "S", "Pt", "Pt", "Pt", "Pt", "Pt", "Pt", "Pt", "Pt", "Pt", "Pt", "Pt", "Pt", "Pt", "Pt", "Pt", "Pt", "Pt", "Pt", "Pt", "Pt", "Pt", "Pt", "Pt", "Pt", "Pt", "Pt", "Pt", "Pt", "Pt", "Pt", "Pt", "Pt", "Pt", "Pt", "Pt"], "positions_A": [[3.888, 3.463, 19.992], [3.925, 5.607, 21.419], [5.746, 4.524, 18.507], [2.09, 6.637, 19.939], [2.064, 8.742, 21.42], [3.933, 7.708, 18.265], [7.595, 3.448, 19.992], [7.591, 5.562, 21.42], [9.407, 4.508, 18.264], [5.755, 6.663, 19.992], [5.744, 8.746, 21.494], [7.549, 7.696, 18.267], [0.025, 0.028, 16.27], [2.659, 0.893, 16.25], [0.49, 2.682, 16.25], [-1.566, 4.523, 16.258], [5.19, 1.817, 16.27], [3.122, 3.666, 16.249], [1.055, 5.396, 16.267], [2.611, 5.125, 13.926], [-2.089, 6.03, 13.926], [-0.522, 1.507, 13.926], [4.7, 3.316, 13.926], [4.177, 0.603, 13.926], [2.089, 2.412, 13.926], [0.0, 4.221, 13.926], [1.566, 3.919, 11.622], [4.177, 4.824, 11.622], [5.744, 0.302, 11.622], [3.655, 2.11, 11.622], [-0.522, 5.728, 11.622], [1.044, 1.206, 11.622], [-1.044, 3.015, 11.622], [0.522, 2.713, 9.328], [3.133, 3.618, 9.328], [1.044, 5.427, 9.328], [2.611, 0.904, 9.328], [-1.566, 4.522, 9.328], [0.0, 0.0, 9.328], [5.222, 1.809, 9.328], [-0.522, 1.507, 7.0], [2.089, 2.412, 7.0], [0.0, 4.221, 7.0], [-2.089, 6.03, 7.0], [4.7, 3.316, 7.0], [2.611, 5.125, 7.0], [4.177, 0.603, 7.0]]}, "structure_after_dft": {"cell_A": [[7.31, 0.0, 0.0], [-3.655, 6.331, 0.0], [0.0, 0.0, 28.494]], "symbols": ["Sn", "S", "S", "Sn", "S", "S", "Sn", "S", "S", "Sn", "S", "S", "Pt", "Pt", "Pt", "Pt", "Pt", "Pt", "Pt", "Pt", "Pt", "Pt", "Pt", "Pt", "Pt", "Pt", "Pt", "Pt", "Pt", "Pt", "Pt", "Pt", "Pt", "Pt", "Pt", "Pt", "Pt", "Pt", "Pt", "Pt", "Pt", "Pt", "Pt", "Pt", "Pt", "Pt", "Pt"], "positions_A": [[3.889, 3.458, 19.937], [3.923, 5.601, 21.362], [5.744, 4.523, 18.432], [2.089, 6.634, 19.888], [2.066, 8.738, 21.362], [3.92, 7.719, 18.238], [7.594, 3.449, 19.937], [7.588, 5.561, 21.362], [9.424, 4.505, 18.238], [5.749, 6.662, 19.937], [5.744, 8.744, 21.446], [7.543, 7.676, 18.238], [0.022, 0.025, 16.243], [2.66, 0.904, 16.23], [0.497, 2.672, 16.23], [-1.566, 4.522, 16.196], [5.189, 1.816, 16.243], [3.109, 3.661, 16.23], [1.055, 5.395, 16.243], [2.611, 5.125, 13.905], [-2.089, 6.03, 13.905], [-0.522, 1.507, 13.905], [4.7, 3.316, 13.905], [4.177, 0.603, 13.905], [2.089, 2.412, 13.905], [0.0, 4.221, 13.905], [1.566, 3.919, 11.628], [4.177, 4.824, 11.628], [5.744, 0.302, 11.628], [3.655, 2.11, 11.628], [-0.522, 5.728, 11.628], [1.044, 1.206, 11.628], [-1.044, 3.015, 11.628], [0.522, 2.713, 9.36], [3.133, 3.618, 9.36], [1.044, 5.427, 9.36], [2.611, 0.904, 9.36], [-1.566, 4.522, 9.36], [0.0, 0.0, 9.36], [5.222, 1.809, 9.36], [-0.522, 1.507, 7.062], [2.089, 2.412, 7.062], [0.0, 4.221, 7.062], [-2.089, 6.03, 7.062], [4.7, 3.316, 7.062], [2.611, 5.125, 7.062], [4.177, 0.603, 7.062]]}}], "notes_on_the_results": {"notes": ["in the slab's own method the sheet's conduction edge lies at +0.07 eV from the Fermi level, so with 0.1 eV of smearing electrons enter that band and hold the Fermi level there; the electron barrier uses HSE06's edge with its spin–orbit shift, which lies at +0.23 eV from that one", "the sheet is chemically bound, by over 1 J/m², so mixed states may lie in its gap, and the barriers only say where the free sheet's edges would lie"]}, "run_times": ["starting structure from the learned potential PET-MAD, 2 runs (40 to 47 atoms): 30 to 36 s each on 16 vCPUs (AMD EPYC).", "r²SCAN+rVV10 relaxation in our DFT code, 2 runs (40 to 47 atoms): 218 to 284 s each on 16 vCPUs (Intel Xeon).", "r²SCAN+rVV10 single point in our DFT code, 2 runs (40 to 47 atoms): 114 to 318 s each on 16 vCPUs (AMD EPYC, Intel Xeon).", "r²SCAN+rVV10 single points on the whole and its two parts in our DFT code, 2 runs (40 to 47 atoms): 94 to 140 s each on 16 vCPUs (AMD EPYC, Intel Xeon)."]}